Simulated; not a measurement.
{"material": "AlN with La on 33.3% of the cation sites, as a (0001) film at +2% biaxial strain", "series": ["AlN with 16 X on cation sites, in a cell of 48 formula units, as a film at +2% strain: the element X changes", "AlN with n La on cation sites, in a cell of 48 formula units, as a film at +2% strain: the number n changes", "AlN with 16 La on cation sites, in a cell of 48 formula units, as a film: the strain changes"], "method": "Plane-wave PAW DFT in our DFT code, with static nuclei, in a neutral periodic cell of 48 formula units, Al32La16N48. Structures were searched with the learned potential PET-MAD, which also proposed the steps, and relaxed on r²SCAN+rVV10's forces at the k-point (¼, ¼, ¼). Values in r²SCAN, PBEsol and LDA are each relaxed again in that functional, on its own lattice, and HSE06's are single points on the r²SCAN+rVV10 structures. Energies, gaps and charges are taken on four k-points that include Γ, after a search for lower electronic states, which also tries spin in the main method, and in the others if the gap is narrow. A gap is between the last filled and the first empty level there, a defect's included. The smooth cutoff is centred at 570 eV, or 510 eV in HSE06. The film is a bulk cell with no surfaces, whose plane is held at this strain from the same composition's stress-free wurtzite phase (positive is tensile). Its height is free. The cations are in one fixed quasi-random arrangement. Coordinations are Hoppe's effective ones, with their weighted bond lengths. The dopants' and vacancies' sites aren't searched again in the reversed state, so it can differ in energy.", "known_errors": ["The checks against measurements give mean differences, for r²SCAN+rVV10 unless another method is named. Our marks were set beforehand. A value's is in brackets, and changes between compositions or stresses have to be within 50% of their size, with 80% going the right way.", "The polarisation, against the remanent one of AlScN, AlBN, AlYN, AlGdN, GaScN and ZnMgO films: 7% off on 15 values (mark 10%); the changes are 37% off; 6 of 6 go the right way. This met our marks.", "The steepest slope of a uniform reversal's energy against its polarisation, in stress-free cells, against alloy films' coercive fields: 4.0 times as large on 9 values (mark 50%). This missed our marks. In clamped AlScN it's 6 times. Films switch by nuclei and moving walls.", "That slope's relative changes, against those of coercive fields: the changes are 39% off; 12 of 14 go the right way. This met our marks.", "Barriers have no measured values. Other dopants weren't checked, nor the effects of vacancies.", "VASP's r²SCAN+rVV10 differs by 1% on 6 barriers (of 228 meV per formula unit on average).", "In undoped crystals, on 24 barriers (of 409 meV per formula unit on average), the differences from the RPA are 3% for r²SCAN+rVV10, 4% for r²SCAN, 8% for PBEsol, 4% for LDA and 2% for HSE06.", "The free path is searched twice, the second time harder, and the lower sound one is kept. ", "Our DFT code warns that the Berry phases' mesh is coarse, but 2×2×4 k-points changed 7 polarisations by 0.2% at most.", "Another quasi-random arrangement of the dopants changed 12 uniform barriers by 4% on average, and 19 meV per formula unit at most."], "starting_state": {"r²SCAN+rVV10": {"a_A": 3.445, "c_A": 5.31, "c_over_a": 1.541, "mean_u": 0.3904, "least_and_most_buckling_of_a_column_A": [0.16, 0.84], "volume_per_cation_site_A3": 27.29, "by_element": {"Al": {"coordination": 3.9, "bond_A": 1.942, "bader_charge_e": 2.46}, "La": {"coordination": 4.1, "bond_A": 2.388, "bader_charge_e": 1.8}, "N": {"coordination": 3.0, "bond_A": 1.968, "bader_charge_e": -2.25}}, "mean_stress_in_the_plane_GPa": 4.2}, "gap_eV": {"r²SCAN+rVV10": 2.08, "HSE06": 2.84}}, "uniform_reversal": {"by the layered hexagonal structure": {"motion": "Each buckled layer flattens, and buckles the other way.", "no_band_to_a_reversed_state": "In r²SCAN+rVV10 the reversed state had 1 of its 24 columns turn back. It ended with a mean buckling of 0.58 Å the reversed way, 1 column flat, and its atoms 0.41 Å rms sideways from their sites."}}, "run_times": ["one route's r²SCAN+rVV10 relaxations and elastic bands in our DFT code, with starts and steps from PET-MAD (96 atoms): 1,035 s on 8 vCPUs (Intel Xeon).", "r²SCAN+rVV10 single points in our DFT code, with a search for lower electronic states and Bader charges (96 atoms): 623 s on 8 vCPUs (Intel Xeon).", "the phases, bands and saddle relaxed again in r²SCAN, in our DFT code, with steps from PET-MAD (96 atoms): 519 s on 8 vCPUs (Intel Xeon).", "r²SCAN single points in our DFT code, with a search for lower electronic states (96 atoms): 36 s on 8 vCPUs (Intel Xeon).", "the phases, bands and saddle relaxed again in PBEsol, in our DFT code, with steps from PET-MAD (96 atoms): 93 s on 8 vCPUs (AMD EPYC).", "PBEsol single points in our DFT code, with a search for lower electronic states (96 atoms): 43 s on 8 vCPUs (Intel Xeon).", "the phases, bands and saddle relaxed again in LDA, in our DFT code, with steps from PET-MAD (96 atoms): 419 s on 8 vCPUs (Intel Xeon).", "LDA single points in our DFT code, with a search for lower electronic states (96 atoms): 18 s on 8 vCPUs (AMD EPYC).", "HSE06 single points in our DFT code, with a search for lower electronic states (96 atoms): 280 s on 16 vCPUs (AMD EPYC)."]}